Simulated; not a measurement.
{"formula": "Mg4In3", "space_group": "I4/mmm", "property": "relaxed structure and formation energy", "method": {"name": "r²SCAN", "program": "dft", "known_error": "On alloys and other crystals with few anions or none in our tests, it missed measured formation enthalpies by 0.05 eV per atom and volumes by 1.5% on average. Its competing phases and elements may have used any of our builds. Put on one zero, their energies agreed within 0.13 meV per atom in nine of ten, but about one magnetic run in fifty ended in another state."}, "notes": ["A learned potential took the relaxation's first steps, and DFT finished it. No distortion of lower symmetry was looked for, except any that an order of spins or orbitals brings, so the crystal may be unstable against one.", "The hull is built from a list of measured and predicted phases of these elements, in the same method. Most of those were relaxed by a learned potential and then loosely by DFT, which in a few left the potential's cell as it was.", "The states at the Fermi level are averaged over about 0.1 eV.", "A label such as Mg1 counts that element's sites, in the structure's order.", "The formation energy is relative to hcp Mg and tetragonal In."], "structure": {"cell": {"a": 3.923, "c": 21.281}, "sites": [["Mg", "4e", 0, 0, 0.1448], ["Mg", "4e", 0, 0, 0.4293], ["In", "2a", 0, 0, 0], ["In", "4e", 0, 0, 0.288]], "relaxed_in": "r²SCAN", "before_relaxation": {"source": "a calculated one from the Alexandria database", "space_group": "I4/mmm", "cell": {"a": 3.927, "c": 21.776}, "sites": [["Mg", "4e", 0, 0, 0.1442], ["Mg", "4e", 0, 0, 0.429], ["In", "2a", 0, 0, 0], ["In", "4e", 0, 0, 0.2886]]}}, "values": {"formation_energy_eV_per_atom": -0.069, "energy_above_hull_meV_per_atom": 64, "cohesive_energy_eV_per_atom": 2.07, "band_gap_eV": 0.0, "states_at_fermi_level_per_eV_per_atom": 0.36, "unenhanced_sommerfeld_coefficient_mJ_per_K2_per_mol_of_atoms": 0.84, "density_g_per_cm3": 4.48, "volume_Å3_per_atom": 23.39, "magnetic_order": "none", "dimensions_of_bonding": 3, "is_polar": false, "nearest_neighbours_Å": {"Mg–In": 3.01}, "neighbours": {"Mg1": "6 In (1 at 3.05, 1 at 3.08 and 4 at 3.12 Å) and 4 Mg at 3.19 Å", "Mg2": "5 In (1 at 3.01 and 4 at 3.16 Å) and 5 Mg (1 at 3.01 and 4 at 3.19 Å)", "In1": "10 Mg (2 at 3.08 and 8 at 3.16 Å)", "In2": "6 Mg (1 at 3.01, 1 at 3.05 and 4 at 3.12 Å) and 4 In at 3.21 Å"}, "lowest_mixture_of_other_formulas": [{"formula": "MgIn", "space_group": "P4/mmm", "share_of_atoms": 0.571, "formation_energy_eV_per_atom": -0.136, "structure_is_from": "the Materials Project"}, {"formula": "Mg2In", "space_group": "P-62m", "share_of_atoms": 0.429, "formation_energy_eV_per_atom": -0.13, "structure_is_from": "the Materials Project"}], "energy_above_that_mixture_meV_per_atom": 64}, "notes_on_the_results": {"notes": ["Another structure of this formula, one from Alexandria in space group Immm, lies 55 meV per atom below the crystal. That structure has a formation energy of −0.125 eV per atom and 22.7 Å³ per atom, and is listed with 7 atoms in its primitive cell. On its own mesh of k-points, that structure's gap is zero in r²SCAN.", "No moments survive from a start with parallel spins."]}, "run_times": {"relaxation_and_ground_state": ["The learned potential PET-MAD, first guess at the structure, which DFT may not use (7 atoms): 15 s on 4 vCPUs (AMD EPYC).", "r²SCAN single point, 4 runs (7 atoms): from 10 s (243 k-points, light settings) to 17 s (243 k-points, spin-polarised, light settings) on 4 vCPUs (Intel Xeon), summing to 54 s.", "r²SCAN relaxation (7 atoms, 256 k-points, 5 steps): 15 s on 4 vCPUs (Intel Xeon).", "r²SCAN relaxation (7 atoms, 675 k-points, 5 steps): 14 s on 16 vCPUs (Intel Xeon).", "r²SCAN single point with band energies (7 atoms, 288 k-points, bands at 157 k-points): 28 s on 4 vCPUs (Intel Xeon).", "Together these used 11 vCPU-minutes."]}}